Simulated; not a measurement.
{"formula": "NbSbO4", "space_group": "Pna2_1", "property": "point defect", "of": {"defect": "Sb vacancy"}, "method": {"name": "r²SCAN supercell at one k-point, searched from several starting structures in PBEsol, corrected for its size, and set against HSE06's band edges", "program": "VASP 6.6.1, with our DFT code for the band edges and the permittivity, and pydefect 0.10.1 for the correction"}, "notes": ["Charges from +1 to −3 were calculated, in a supercell of 96 atoms whose images lie 11.1 Å apart. There, at one mean-value k-point, away from Γ, VASP relaxed 43 defect structures with PBEsol, and then, with r²SCAN, the best at each charge that the defect held. A relaxation stops, often at its first step in the second functional, once it is predicted to gain under 4 meV more in the first or 8 meV in the second, and that gain is counted. One that runs out of steps may have up to 50 meV left. The size correction (after Kumagai and Oba) uses a static permittivity of 28 to 127 by axis.", "At a charge of −1 or above, the vacancy's holes can bond the anions around it in many ways. So further starting structures brought those anions together, or moved one towards the empty site. The most promising new structures, if any, were also relaxed in r²SCAN, and count where it finds them clearly lower. A still lower one isn't ruled out.", "Only the nearest neighbours are listed, so longer bonds may be left out. In such a compound of Nb, HSE06's gap may be too wide as well as too narrow, and the levels' depths err with it. The edges' error also passes into the formation energies of charged states, and of those with a shallow or localised carrier.", "The remaining notes are on the crystal's structure and ground state.", "The gap in r²SCAN is typically 20 to 30% too narrow, by our tests."], "caution": "Some of these results are doubtful; see the notes after them.", "values": {"host_band_gap_eV": 3.73, "stable_charges": [1, -1, -3], "further_charges_may_be_stable": true, "transition_levels": [{"charges": "+1/-1", "above_valence_band_eV": 0.36, "below_conduction_band_eV": 3.37}, {"charges": "-1/-3", "above_valence_band_eV": 0.97, "below_conduction_band_eV": 2.75}], "formation_energy_with_fermi_level_at_valence_band_top_eV": {"+1": 4.28, "-1": 5.0, "-3": 6.95}, "formation_energy_with_fermi_level_in_mid_gap_eV": 1.36, "growth_for_these_energies": {"favours_the_defect": "most", "chemical_potentials_from_elements_at_0_K_eV": {"Sb": -1.33}, "in_equilibrium_with": ["solid Nb₂O₅ from the Materials Project", "solid SbO₂ from the Materials Project"]}, "opposite_growth": {"chemical_potentials_from_elements_at_0_K_eV": {"Sb": 0.0}, "in_equilibrium_with": ["elemental Sb"], "adds_to_formation_energy_eV": 1.33}}, "structure": {"cell": {"a": 5.567, "b": 4.93, "c": 11.915}, "sites": [["Nb", "4a", 0.1066, 0.014, 0], ["Sb", "4a", 0.0405, 0.4521, 0.253], ["O", "4a", 0.0768, 0.7025, 0.4361], ["O", "4a", 0.138, 0.2188, 0.5373], ["O", "4a", 0.1474, 0.8343, 0.8359], ["O", "4a", 0.1729, 0.1667, 0.1462]], "relaxed_in": "r²SCAN", "starting_structure": "a measured one from the Crystallography Open Database"}, "ground_state": {"method": "r²SCAN", "program": "our DFT code", "energy_above_hull_meV_per_atom": 0, "magnetic_order": "none"}, "notes_on_the_results": {"notes": ["Aligned by the mean electrostatic potential, HSE06's valence-band top lies 0.42 eV below r²SCAN's, and its conduction-band bottom 0.38 eV above r²SCAN's, whose gap is 2.92 eV with the supercell's settings. These values leave out spin–orbit coupling, which narrows the ground state's gap by 0.02 eV. Unless it is said below, a deep level stays put while those edges move, so its depth changes by that edge's shift.", "The level (+1/−1) is where those two charges cross, but the charge 0 may be stable between them, since its hole might trap itself in so polar a crystal, and no distortion that would trap it was calculated. The charge of +1 may not be stable at all, since the state at a charge of 0 may lie lower. The level (−1/−3) takes more than one electron at once (negative U), and there the charge −2 lies 0.40 eV higher with its hole self-trapped (and its self-interaction taken out).", "At a charge of −3, its 3 nearest O (at first 2.02 to 2.08 Å away) move about 0.15 Å outwards. At a charge of −1, its 3 nearest O (at first 2.02 to 2.08 Å away) move by up to 0.6 Å outwards. At a charge of +1, one O atom nearby moves 1.2 Å, and then has 1 O at 1.44 Å, while 2 other O atoms move 0.7 to 0.8 Å.", "The following capture's numbers are only for information, and aren't settled, since one of its two states is never stable. At a charge of −2 the defect can capture an electron from the conduction-band bottom, which frees 3.15 eV. The atoms then move, by 3.3 amu^½ Å in mass-weighted distance, and give 1.08 eV to phonons, so the emission peaks at 2.07 eV. Of that relaxation, 0.33 eV is the correction for the cell's size, mostly for the ions' polarisation beyond it. The motion and its forces are only those within the cell. By the forces that set off that motion, the phonons' mean energy is 66 meV, and so the Huang–Rhys factor is 16. That makes the band 0.63 eV wide at half its height in the cold, and 0.68 eV at 300 K. The two states' parabolas cross 0.99 eV up, which is the classical barrier to capture without light. Any error in HSE06's gap passes into these energies. This capture is at the level (−2/−3), 0.57 eV above the valence-band top and 3.15 eV below the conduction-band bottom. That isn't among the levels above, since the state at a charge of −2 misses being stable by 0.40 eV where it comes nearest. In that state the hole traps itself. 32% of its orbital is on one Sb, with 34% in all on three O nearby. The Sb's 4 bonds to O, of 1.94 to 2.30 Å, shorten by between 0.02 and 0.17 Å. At one O, the angle between its two bonds opens from 132° to 141°.", "These further numbers aren't settled. A state at a charge of 0 isn't counted, since this method can't put a further, loosely held hole on the same footing as the trapped first one. If it is counted, then by r²SCAN's own states, at +1, 0, −1 and −3, without the trapped one, (0/−1) lies 0.78 eV inside the valence band.", "With the Fermi level at the valence-band top, Nb on Sb's site and a distant vacancy of Nb together cost 2.1 eV less, so there this vacancy may turn into such a pair.", "With the Fermi level at the valence-band top, the formation energy is 6.37 eV at a charge of −2. By these runs that charge is never stable.", "O₂ is taken as no richer than at 1000 K and 1 bar, and all else is at 0 K. With the Fermi level less than 1.41 eV below the conduction-band bottom its energy is below zero, so it would form until it had pushed the Fermi level back."], "on_the_method": {"known_error": "This sort of defect wasn't checked systematically, but donors' levels deeper than 0.1 eV were 0.4 eV from measured ones on average, and anion vacancies' 0.6 eV; formation energies were 0.5 eV off for Schottky and Frenkel pairs, nearly all in halides, and a like calculation of neutral oxygen vacancies was 0.8 eV off."}}, "run_times": {"this_property": ["Our DFT code, r²SCAN single point (24 atoms, 24 k-points): 15 s on 4 vCPUs (AMD EPYC).", "Our DFT code, HSE06 single point (24 atoms, 24 k-points): 84 s on 16 vCPUs (AMD EPYC).", "Our DFT code, HSE06 single point with band energies (24 atoms, 24 k-points, bands at 1 k-point): 95 s on 16 vCPUs (AMD EPYC).", "Our DFT code, r²SCAN single point with band energies (24 atoms, 64 k-points, bands at 4 k-points): 27 s on 4 vCPUs (AMD EPYC).", "Our DFT code, r²SCAN DFPT Γ-point phonons, permittivity and Born charges with their ground state (24 atoms, 24 k-points, further k-points of its own for the field's response): 3.2 min on 16 vCPUs (Intel Xeon).", "Our DFT code, r²SCAN DFPT Γ-point phonons with their ground state (24 atoms, 120 k-points): 7.3 min on 16 vCPUs (Intel Xeon).", "pydefect, finite-size charge corrections, 54 runs: 2 to 9 s each on 4 vCPUs, summing to 2.7 min.", "Its runs, timed or not, include those on the perfect crystal, and any on an element, but not those behind its hull of competing phases."]}}